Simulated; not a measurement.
{"formula": "CdP2", "space_group": "P4_32_12", "property": "relaxed structure and ground state", "method": {"name": "r²SCAN", "program": "dft", "in_general": "The crystal is relaxed with density functional theory in a plane-wave PAW code, using r²SCAN, a meta-GGA functional, with spin. DFT starts from a learned potential's guess (PET-MAD or PET-OMat) where that lies near the starting structure, and from the starting structure too where the guess goes far. A few collinear magnetic orders are tried wherever a moment survives, and the relaxation keeps the starting symmetry unless such an order lowers it. All this is at 0 K, for perfectly ordered crystals, without zero-point energy, spin–orbit coupling, a Hubbard U or long-range dispersion forces."}, "values": {"volume_Å3_per_atom": 23.38, "density_g_per_cm3": 4.13, "formation_energy_eV_per_atom": -0.203, "cohesive_energy_eV_per_atom": 2.82, "band_gap_eV": 1.66, "least_direct_gap_eV": 1.8, "magnetic_order": "none"}, "structure": {"cell": {"a": 5.318, "c": 19.835}, "sites": [["Cd", "8b", 0.1264, 0.3478, 0.2016], ["P", "8b", 0.0202, 0.0231, 0.6261], ["P", "8b", 0.1925, 0.7147, 0.4348]], "relaxed_in": "r²SCAN", "starting_structure": "a calculated one from the Materials Project", "before_relaxation": {"space_group": "P4_32_12", "cell": {"a": 5.316, "c": 19.846}, "sites": [["Cd", "8b", 0.127, 0.3465, 0.2016], ["P", "8b", 0.0197, 0.0243, 0.626], ["P", "8b", 0.1925, 0.7142, 0.4345]]}}, "notes_on_the_results": {"notes": ["Relaxed CdP₂: space group P4_32_12, 24 atoms in the primitive cell, 23.38 Å³ per atom, 4.13 g/cm³", "Neighbours: Cd has 4 P (1 at 2.55 and 3 at 2.60 Å) [CdP₄ tetrahedron, angles 98 to 125°]. P1 has 2 P at 2.17 and 2.22 Å (111° apart) and 2 Cd at 2.60 Å. P2 has 2 P at 2.17 and 2.22 Å (110° apart) and 2 Cd at 2.55 and 2.60 Å.", "Formation energy: −0.203 eV per atom, from hcp Cd (space group P6_3/mmc) and black P (space group Cmce; measured enthalpies usually start from red P or else from white P, which lies higher).", "Magnetism: no moments survive from a start with parallel spins.", "Band gap (r²SCAN): 1.66 eV, indirect, from a point near k = (0.27, 0.27, 0) to a point near k = (0.07, 0.07, 0). The least direct gap is 1.80 eV, at a point near k = (0.04, 0.04, 0). Here k is in the reciprocal axes of the conventional cell."]}, "run_times": {"this_calculation": ["r²SCAN single point, 2 runs (24 atoms): 23 s (64 k-points) and 59 s (18 k-points, spin-polarised) on 4 vCPUs (AMD EPYC).", "r²SCAN relaxation (24 atoms, 18 k-points, 5 steps): 62 s on 4 vCPUs (AMD EPYC).", "r²SCAN single point with band energies, 2 runs (24 atoms, 18 k-points): 18 s (bands at 24 k-points) and 18 s (bands at 15 k-points) on 16 vCPUs (AMD EPYC).", "r²SCAN single point with band energies, 2 runs (24 atoms, 18 k-points, bands at 10 k-points): 29 to 30 s each on 4 vCPUs (AMD EPYC).", "Together these used 23 vCPU-minutes."]}}